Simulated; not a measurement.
{"formula": "Nd3NiGa10", "space_group": "Pmmm", "property": "plasma frequency and Fermi velocity", "method": {"name": "r²SCAN", "program": "Our DFT code and BoltzTraP2 26.3.1", "known_error": "In our tests on 28 metals, its plasma frequencies missed the measured ones by 13% in the median and were mostly too high, most of all in the magnets Fe and FeSn, at 1.7 and 2.6 times the measured."}, "notes": ["BoltzTraP2 interpolated the bands from 936 irreducible k-points. The sums over the Fermi surface are at 300 K, without spin–orbit coupling. The plasma frequency is Drude's, unscreened. All electrons are taken to have one mean free path λ, which isn't calculated. Correlations that make electrons heavier are left out.", "The remaining notes are on the crystal's structure and ground state.", "Nd is calculated as trivalent, with its 4f electrons held in the core, so their moment and levels are left out. Its PAW file is pslibrary's, regenerated with an added f projector that was set by agreement with VASP."], "values": {"plasma_frequency_eV": 3.58, "rms_fermi_velocity_1e5_m_per_s": 6.37, "resistivity_times_mean_free_path_1e-16_ohm_m2": 25.8, "lowest_plasma_frequency_eV": 2.12, "highest_plasma_frequency_eV": 4.13, "resistivity_times_mean_free_path_along_best_axis_1e-16_ohm_m2": 19.2, "resistivity_times_mean_free_path_along_worst_axis_1e-16_ohm_m2": 68.8}, "structure": {"cell": {"a": 4.246, "b": 4.251, "c": 15.168}, "sites": [["Nd", "1a", 0, 0, 0], ["Nd", "2s", 0.5, 0, 0.2513], ["Ni", "1d", 0.5, 0, 0.5], ["Ga", "2q", 0, 0, 0.4158], ["Ga", "2r", 0, 0.5, 0.1578], ["Ga", "2r", 0, 0.5, 0.3168], ["Ga", "2t", 0.5, 0.5, 0.0806], ["Ga", "2t", 0.5, 0.5, 0.4154]], "relaxed_in": "r²SCAN", "starting_structure": "a calculated one from the Materials Project"}, "ground_state": {"method": "r²SCAN", "program": "our DFT code", "energy_above_hull_meV_per_atom": 0, "magnetic_order_without_4f_moments": "none"}, "notes_on_the_results": {"notes": ["The plasma frequency is 4.13 eV along b, 4.11 along a and 2.12 along c, with a root mean square of 3.58. On their own k-mesh, these sums have 0.24 states per eV and atom at the Fermi level.", "The resistivity times λ is 19.2 × 10⁻¹⁶ Ω m² along b, 20.1 along a and 68.8 along c, with a harmonic mean of 25.8."]}, "run_times": {"this_property": ["Our DFT code, r²SCAN single point with band energies, 7 runs (14 atoms, 168 k-points): from 15 s (bands at 66 k-points) to 64 s (bands at 936 k-points) on 16 vCPUs (AMD EPYC), summing to 3.8 min.", "BoltzTraP2, band interpolation and Boltzmann transport, 4 runs (14 atoms, 5 bands): from 4 s (66 irreducible k-points) to 9 s (936 irreducible k-points) on 4 vCPUs (AMD EPYC), summing to 22 s.", "Together these used 62 vCPU-minutes."]}}